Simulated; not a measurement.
{"formula": "ZrMnSi2", "space_group": "Pbam", "property": "vacancy", "of": {"defect": "Mn vacancy", "site": ["Mn", "8i", 0.0859, 0.7505, 0.2532], "charge": 0}, "method": {"name": "r²SCAN supercell, relaxed in a fixed cell", "program": "dft", "known_error": "In 25 pure metals the vacancy's energy was 0.3 eV from the measured one on average and up to 1.1 eV off; no alloy or metallic compound was checked, and of magnetic compounds only two oxides, whose O vacancies were 0.3 and 0.9 eV too high."}, "notes": ["It is in an antiferromagnetic supercell of 96 atoms that repeats every 9.1 Å.", "In the compound the chemical potential of Mn is at most its element's, and wherever it is lower, the vacancy costs less by as much.", "An element's sites are numbered in the order in which the structure lists them.", "The remaining notes are on the crystal's structure and ground state.", "r²SCAN can give a metal moments that are too large, or that the real one lacks, and can choose the wrong order."], "caution": "The crystal's structure or ground state is in some doubt; see the notes after the results.", "structure": {"cell": {"a": 9.148, "b": 9.911, "c": 7.875}, "sites": [["Zr", "4g", 0.1674, 0.1795, 0], ["Zr", "8i", 0.1736, 0.4525, 0.2468], ["Mn", "4e", 0, 0, 0.2428], ["Mn", "8i", 0.0859, 0.7505, 0.2532], ["Si", "4g", 0.0395, 0.6179, 0], ["Si", "4g", 0.125, 0.8932, 0], ["Si", "4h", 0.0361, 0.6168, 0.5], ["Si", "4h", 0.1054, 0.9049, 0.5], ["Si", "8i", 0.1619, 0.1799, 0.3505]], "relaxed_in": "r²SCAN", "starting_structure": "a calculated one from the Materials Project"}, "values": {"formation_energy_with_its_atom_put_in_its_element_eV": 2.13, "the_same_with_no_atom_moved_eV": 2.26, "element_as": "antiferromagnetic δ-Mn (space group Im-3m, lower in r²SCAN than its usual form)", "change_of_net_moment_muB": 2.1}, "ground_state": {"method": "r²SCAN", "program": "dft", "energy_above_hull_meV_per_atom": 8, "magnetic_order": "antiferromagnetic"}, "notes_on_the_results": {"notes": ["Of the sites that DFT relaxed, the cheapest is Mn2.", "Relaxing moves the nearest atoms: 6 Si by between 0.13 Å inwards and 0.04 Å outwards; 1 Mn by under 0.01 Å.", "A learned potential (PET-OMat) gave DFT its first guesses, and found no other low minimum by pushing the atoms around this vacancy. Also relaxed: another Mn2, 0.04 eV higher (its largest move is Si's 0.12 Å); Mn1, 0.06 eV higher (its largest move is Si's 0.09 Å).", "The remaining notes are on the crystal's structure and ground state.", "In its magnetic order, a distortion shifts atoms by up to 0.02 Å, which is averaged out in the structure that is given."]}, "run_times": {"this_property": ["The learned potential PET-OMat, relaxations of a supercell with a vacancy (95 atoms, 3 defect positions): 58 s on 16 vCPUs (AMD EPYC).", "r²SCAN relaxation in a fixed cell, 4 runs (16 k-points, spin-polarised): from 3.5 min (96 atoms, 4 steps) to 4.3 min (95 atoms, 5 steps) on 16 vCPUs (AMD EPYC), summing to 16 min.", "r²SCAN single point, 5 runs (spin-polarised): from 75 s (96 atoms, 16 k-points) to 6.2 min (96 atoms, 120 k-points) on 16 vCPUs (AMD EPYC), summing to 15 min.", "r²SCAN single point, 3 runs (95 atoms, 120 k-points, spin-polarised): 7.3 to 10 min each on 32 vCPUs, summing to 27 min.", "Together these used 23 vCPU-hours.", "Its runs, timed or not, include those on the perfect crystal, but not any shared ones behind its element's energy."]}}